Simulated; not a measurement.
{"formula": "ZrRuSn", "space_group": "P4/nmm", "property": "Mössbauer parameters", "of": {"nucleus": "119Sn"}, "method": {"name": "r²SCAN", "program": "dft", "known_error": "In our tests its isomer shifts missed 27 measured ones by 0.12 mm/s on average, and its splittings were typically a quarter off, and too large for tin(II)."}, "notes": ["The parameters are for atoms at rest. Velocities are for the γ ray of 23.87 keV. The splitting has the sign of eQVzz, for the excited level's tabulated quadrupole moment Q of −132 mb (Stone, IAEA, INDC(NDS)-0833, 2021).", "The isomer shift is against CaSnO₃ or SnO₂, from the density at the nucleus by a straight line that is fitted to the measured shifts of 27 sites. How well it ranks similar crystals hasn't been tested.", "Spin–orbit coupling is left out, which can move the gradients at and beside Sn. In our tests it moved some heavy elements' by next to nothing, and Bi's in Bi₂Se₃ by over half."], "values": {"sites": {"Sn": {"isomer_shift_mm_per_s": 1.67, "quadrupole_splitting_mm_per_s": 0.37, "Vzz_1e21_V_per_m2": -4.48, "asymmetry": 0, "Vzz_axis": "along c"}}}, "structure": {"origin_choice": 2, "cell": {"a": 4.32, "c": 6.564}, "sites": [["Zr", "2c", 0.25, 0.25, 0.2667], ["Ru", "2a", 0.75, 0.25, 0], ["Sn", "2c", 0.25, 0.25, 0.7399]], "relaxed_in": "r²SCAN", "starting_structure": "a calculated one from the Alexandria database"}, "ground_state": {"method": "r²SCAN", "program": "dft", "energy_above_hull_meV_per_atom": 80, "magnetic_order": "none"}, "notes_on_the_results": {"notes": ["By Löwdin's projections, Sn's valence shell holds 1.37 s and 3.05 p electrons, of which the p orbital along the axis of Vzz holds 1.08 electrons, and the two across it 0.99 each on average. These counts move charge from anions to cations, so they compare only between sites with like neighbours, and to about 0.03 electron. In our tests an imbalance of under 0.2 electron followed the gradient poorly. In a few test crystals an s electron was worth about +3.6 mm/s of shift, and a p electron −0.4."]}, "run_times": {"this_property": ["r²SCAN single point with electric field gradients (6 atoms, 3,136 k-points): 12 s on 16 vCPUs (Intel Xeon).", "r²SCAN single point with electric field gradients (6 atoms, 1,536 k-points): 19 s on 4 vCPUs (Intel Xeon).", "r²SCAN single point (6 atoms, 720 k-points): 26 s on 4 vCPUs (Intel Xeon).", "Together these used 6.2 vCPU-minutes."]}}